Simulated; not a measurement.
{"material": "amorphous Ge₂₇Se₅₀S₂₃", "nominal_atomic_percent": {"Ge": 27.0, "S": 23.0, "Se": 50.0}, "how_its_cells_were_made": "A learned potential (a NEP) cooled 6 melts of about 100 atoms (starting temperature 1200 K) at 0.7 K/ps, under 0.3 GPa, and another, PET-MAD, annealed them. VASP, in r²SCAN+rVV10 without spin, then relaxed each glass's atoms and volume at 0 K. The melts were cooled under a load, which was chosen to bring six trial glasses near their measured densities. So fast a quench leaves more disorder than a real glass has, and the composition may really crystallise or unmix.", "cell": "Number 6 of 6. One cell's values scatter about the glass's.", "atoms_in_the_cell": {"Ge": 27, "S": 23, "Se": 50}, "structure": {"method": "A learned potential's quench, last relaxed in r²SCAN+rVV10 by our DFT code.", "cubic_cell_side_angstrom": 14.374, "positions_angstrom": {"Ge": [[11.81, 0.42, 10.08], [12.26, 10.55, 2.07], [8.46, 4.7, 4.41], [5.12, 13.56, 3.72], [6.47, 1.88, 3.83], [4.3, 8.5, 2.7], [9.29, 2.57, 11.32], [3.08, 4.26, 8.62], [3.99, 11.2, 1.32], [14.36, 1.93, 8.06], [1.94, 2.24, 0.18], [3.69, 2.74, 11.7], [10.45, 11.59, 4.83], [11.6, 7.73, 11.74], [5.11, 5.2, 3.47], [13.61, 4.49, 1.03], [1.51, 5.58, 4.01], [14.03, 8.41, 9.21], [6.52, 9.84, 9.56], [6.46, 4.01, 9.78], [11.99, 14.18, 6.62], [9.95, 13.55, 12.88], [8.64, 5.87, 12.04], [11.15, 5.42, 3.23], [6.84, 11.69, 12.04], [0.1, 5.38, 7.33], [2.91, 10.02, 9.56]], "S": [[2.55, 13.44, 6.97], [12.36, 0.52, 0.74], [8.75, 3.86, 13.02], [3.01, 4.66, 10.8], [2.18, 6.06, 7.7], [0.2, 0.93, 2.64], [13.92, 0.14, 9.38], [6.01, 3.48, 2.32], [10.4, 5.17, 5.38], [3.35, 4.43, 4.58], [8.07, 2.62, 5.18], [3.9, 13.19, 8.45], [13.09, 8.47, 2.0], [2.01, 1.8, 2.37], [10.33, 6.24, 10.62], [4.68, 9.36, 8.37], [4.67, 1.07, 4.87], [10.54, 14.13, 0.64], [10.15, 10.59, 2.86], [4.65, 6.52, 1.73], [12.02, 5.75, 0.14], [13.49, 1.37, 6.07], [3.58, 13.23, 2.14]], "Se": [[5.19, 13.14, 13.01], [13.63, 12.12, 3.26], [10.38, 0.51, 8.21], [12.44, 10.6, 5.7], [8.59, 11.79, 13.66], [7.18, 14.26, 2.76], [5.65, 1.96, 10.65], [6.45, 5.99, 11.1], [4.0, 3.25, 13.97], [1.96, 1.17, 11.33], [8.66, 3.39, 9.17], [2.23, 8.97, 11.6], [11.63, 2.35, 11.45], [7.81, 9.3, 6.3], [2.81, 11.7, 5.57], [2.36, 9.58, 1.89], [12.69, 11.29, 14.28], [10.68, 13.96, 4.67], [8.26, 8.59, 8.49], [12.4, 3.42, 2.73], [13.49, 3.93, 8.95], [8.25, 0.51, 11.9], [0.95, 7.17, 10.78], [12.29, 9.53, 10.34], [7.26, 12.11, 9.74], [6.67, 6.17, 4.98], [8.47, 11.56, 6.12], [8.79, 7.29, 13.93], [9.04, 5.05, 2.16], [13.1, 12.19, 7.35], [6.18, 9.41, 11.86], [2.9, 12.29, 10.22], [5.98, 10.04, 1.95], [12.91, 7.14, 7.57], [12.33, 7.47, 3.8], [1.97, 0.14, 13.44], [13.41, 6.65, 12.87], [11.71, 12.87, 11.46], [5.12, 11.73, 5.26], [14.0, 13.23, 1.14], [10.12, 9.01, 13.06], [0.01, 3.21, 13.59], [14.22, 4.38, 5.21], [3.62, 11.45, 13.39], [1.18, 9.71, 7.97], [2.35, 2.13, 7.82], [1.21, 5.66, 1.66], [3.88, 8.13, 5.05], [1.6, 7.86, 4.73], [5.28, 4.43, 7.76]]}}, "density": {"method": "The volume that VASP's r²SCAN+rVV10 gave after the learned potential's quench.", "known_error": "It was about 4% under the measured density in 32 chalcogenide glasses and films.", "g_per_cm3": 3.72}, "thermal_conductivity": {"method": "Calculated by the harmonic theory of Allen and Feldman, in r²SCAN+rVV10 without spin, by our plane-wave PAW DFT code. That relaxed the cell's atoms again at its volume, to 0.003 eV/Å, and found its force constants by perturbation theory, at 300 eV and Γ. They were interpolated to 4×4×4 wavevectors, with the long-ranged forces of the Born charges. A mode's diffusivity sums its couplings to the others by the heat flux, and we gave that sum's delta function a Gaussian's standard deviation of 0.47 meV, which is four spacings of the lower half of the modes. The modes have Bose–Einstein statistics, and the structure is frozen at every temperature. Anharmonicity, the long free paths of sound waves, any electrons' heat and a film's interfaces are left out.", "known_error": "It usually reads low, and it failed its check on changes. For about 35 chalcogenide glasses and films at room temperature, it gave a median of about 0.75 of the measured value, and 0.6 to 1.15 for eight in ten. Most bulk selenides read about 0.7, as did Ge₂Sb₂Te₅, the best-measured film, while one laboratory's films and two Te-rich glasses mostly read high. It followed the changes among bulk Ge–Ga–Se glasses, but among like tellurides it did worse than assuming none. Other temperatures are unchecked, and many such glasses soften or crystallise below 600 K.", "at_300_k_w_per_m_k": 0.158, "along_x_y_and_z_at_300_k_w_per_m_k": [0.165, 0.172, 0.136], "by_temperature_w_per_m_k": {"100 K": 0.138, "150 K": 0.148, "200 K": 0.153, "250 K": 0.156, "300 K": 0.158, "400 K": 0.159, "500 K": 0.16, "600 K": 0.16}}, "dielectric_response": {"method": "Perturbation theory in r²SCAN+rVV10 by our DFT code, on one shifted k-point, with the ions' part from the harmonic modes at Γ. One soft mode can dominate that part in a cell.", "known_error": "These weren't checked against measurements, and defect levels in a quenched cell's gap can inflate them. In 99 chalcogenide cells the electronic constant was a median 6% above that of a method in VASP, and the static one 9%.", "electronic_dielectric_constant": 5.88, "static_dielectric_constant": 8.15, "mean_born_charges_e": {"Ge": 2.5, "S": -1.2, "Se": -0.8}}, "run_times": ["r²SCAN+rVV10 relaxation, perturbation theory with a field and Allen–Feldman sums in our DFT code (100 atoms): 1,030 s on 16 vCPUs (AMD EPYC)."]}